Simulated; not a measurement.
{"title": "Be dissolved in Zr", "series": ["Be in elemental metals, between the sites", "Be in elemental metals, on the host's site", "Guests in Zr, between the sites", "Guests in Zr, on the host's site"], "method": "Plane-wave PAW DFT in our DFT code, in a neutral periodic cell of the ideal crystal, of fixed size, at 0 K, with no zero-point energy or spin–orbit coupling. The learned potential PET-MAD-S 1.6 proposed starting structures, and gives none of the values. r²SCAN relaxed them with quicker settings: a 2×2×2 k-mesh, a smearing of 0.2 eV, coarser grids, larger cores for a host's late metals, and plane waves that fade out around 390 eV. r²SCAN's energies are single points at those structures, on a 5×5×4 mesh (interpolated from a coarser one) with that cutoff at 390 eV and a search for lower electronic and magnetic states, and are extrapolated from a smearing of 0.1 eV to none. PBEsol, RPBE and optB86b-vdW gave single points on the coarse mesh, with spin only where r²SCAN has moments and with those structures stretched to each one's own lattice, and take r²SCAN's correction for the mesh.", "definitions": "A solution energy is that of putting one guest atom in the crystal, and is positive where that costs energy. The guest comes from hexagonal close-packed Be. A removed host atom joins the host. A relaxation volume is by how much the defect would swell the crystal at a fixed shape (which the bulk modulus also assumes), from the cell's pressure. The strain energy is roughly what that swelling would take off the solution energy, and hasn't been taken off. A route's highest saddle includes the making of any vacancy, and so is its activation energy in equilibrium, along its easiest direction. Routes and sites that aren't listed aren't compared, and may be lower.", "known_errors": "These solution energies haven't been checked against measurements. Fast diffusers' activation energies in Ti and Zr were on average 24% off the measured ones. That misses our mark for the values. In metals, solutes' activation energies by vacancies were on average 6% off the measured ones, and their differences 74%. That misses our mark for the differences. In tests, a final mesh 1.6 times as dense moved 9 solution energies by 0.03 eV on average (0.9% of their size, and 0.06 eV at most). Cells of twice the size moved 15 solution energies by 0.05 eV on average (1.4% of their size, and 0.19 eV at most). VASP in our DFT code's place moved 9 solution energies by 0.01 eV on average (0.3% of their size, and 0.03 eV at most).", "host": {"name": "Zr", "structure": "hexagonal close-packed", "space_group": "P6_3/mmc (194)", "r²SCAN lattice constants, Å": [3.245, 3.245, 5.155], "r²SCAN bulk modulus, GPa": 95, "supercell": "96 sites, at least 12.98 Å from their images"}, "sites": {"on the Zr site": {"solution energy, eV": {"r²SCAN": 0.8, "PBEsol": 0.69, "RPBE": 0.76, "optB86b-vdW": 0.69}, "agreement": "r²SCAN, PBEsol, RPBE and optB86b-vdW put it from 0.69 to 0.80 eV, a spread of 14% of r²SCAN's value.", "in r²SCAN": {"guest's nearest atoms' distances, Å": {"Zr": [3.07, 3.07, 3.07, 3.07, 3.07, 3.08, 3.17, 3.17, 3.17, 3.17, 3.17, 3.18]}, "guest's moment, μB": 0.0, "relaxation volume, Å³": -14.4, "those distances in the perfect crystal, Å": {"Zr": [3.19, 3.19, 3.19, 3.19, 3.19, 3.19, 3.24, 3.24, 3.24, 3.24, 3.24, 3.24]}, "guest's distance from the site, Å": 0.0, "largest move of a host atom, Å": 0.11, "strain energy of the fixed cell, eV": 0.03, "atoms around the guest (x y z from it, Å)": "Zr -1.56 -0.90 -2.49; Zr -1.55 -0.90 2.49; Zr 0.01 1.80 -2.49; Zr 0.00 1.80 2.49; Zr 1.56 -0.90 -2.49; Zr 1.56 -0.90 2.49; Zr -1.55 -2.76 0.00; Zr 1.62 2.73 0.00; Zr -3.17 0.04 0.00; Zr 1.55 -2.77 0.00; Zr 3.17 0.04 0.00; Zr -1.62 2.73 0.00"}}, "added, as an interstitial": {"solution energy, eV": {"r²SCAN": 1.4, "PBEsol": 1.4, "RPBE": 1.34, "optB86b-vdW": 1.38}, "agreement": "r²SCAN, PBEsol, RPBE and optB86b-vdW put it from 1.34 to 1.40 eV, a spread of 4% of r²SCAN's value.", "in r²SCAN": {"form": "The guest lies off the sites, 1.93 Å from the nearest.", "guest's nearest atoms' distances, Å": {"Zr": [2.39, 2.39, 2.49, 2.5, 2.65, 2.65]}, "guest's moment, μB": 0.0, "relaxation volume, Å³": 11.4, "atoms around the guest (x y z from it, Å)": "Zr -1.26 1.21 1.63; Zr -1.27 -1.19 -1.65; Zr 0.64 -1.97 1.39; Zr 0.64 1.97 -1.40; Zr 2.12 0.92 1.30; Zr 2.12 -0.91 -1.31; Zr -2.55 -1.72 1.14; Zr -2.56 1.74 -1.15", "strain energy of the fixed cell, eV": 0.02}}}, "compared": {"lowest of these sites": {"r²SCAN": "Zr site", "PBEsol": "Zr site", "RPBE": "Zr site", "optB86b-vdW": "Zr site"}, "each route's highest saddle over the guest on its lowest site, eV": {"as an interstitial": {"r²SCAN": 1.3, "PBEsol": 1.31, "RPBE": 1.28, "optB86b-vdW": 1.3}, "by vacancies": {"r²SCAN": 3.28, "PBEsol": 3.17, "RPBE": 2.95, "optB86b-vdW": 3.09}}, "lowest of these routes": {"r²SCAN": "as an interstitial", "PBEsol": "as an interstitial", "RPBE": "as an interstitial", "optB86b-vdW": "as an interstitial"}}, "run_times": ["r²SCAN relaxation of the perfect supercell, in our DFT code (96 atoms): 91 s on 16 vCPUs (AMD EPYC).", "r²SCAN single points at the full cutoff, on the fine mesh with a search for lower electronic states, and on the coarse mesh, in our DFT code (96 atoms): 557 s on 16 vCPUs (AMD EPYC).", "single points in PBEsol, RPBE, optB86b-vdW, in our DFT code (96 atoms): 147 s on 8 vCPUs (AMD EPYC).", "relaxations of a reference crystal or molecule in each functional, in our DFT code, 4 runs (2 atoms): 5 to 13 s each on 8 vCPUs (AMD EPYC).", "a search for single sites' forms with the learned potential PET-MAD-S 1.6, which only proposes structures (96 atoms): 64 s on 4 vCPUs (AMD EPYC).", "r²SCAN relaxations of one site, in our DFT code (96 atoms): 198 s on 8 vCPUs (AMD EPYC 9755).", "r²SCAN single points at the full cutoff, on the fine mesh with a search for lower electronic states, and on the coarse mesh, in our DFT code, 4 runs (96 to 97 atoms): 34 to 49 s each on one H100.", "single points in PBEsol, RPBE, optB86b-vdW, in our DFT code, 2 runs (96 to 97 atoms): 11 to 21 s each on one H100.", "a search for forms and paths with the learned potential PET-MAD-S 1.6, which only proposes structures (97 atoms): 382 s on 8 vCPUs (Intel Xeon).", "a stretch of the search for the lowest path, which is many r²SCAN relaxations and elastic bands, in our DFT code (97 atoms): 816 s on one H100."]}